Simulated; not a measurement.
{"formula": "RbLa2Cl6", "space_group": "C2/c", "property": "plasma frequency and Fermi velocity", "method": {"name": "r²SCAN+rVV10", "program": "The DFT code and BoltzTraP2 26.3.1", "known_error": "In our tests on 28 metals, its plasma frequencies missed the measured ones by 13% in the median and were mostly too high, most of all in the magnets Fe and FeSn, at 1.7 and 2.6 times the measured."}, "notes": ["These are the figures of the magnetic order that is given, and can change much with that order.", "The remaining notes are on the crystal's structure and ground state.", "Without a U, r²SCAN+rVV10 can turn an insulating oxide or halide with moments into a metal.", "r²SCAN+rVV10 can give a metal moments that are too large, or that the real one lacks, and can choose the wrong order."], "caution": "Some of these results are doubtful; see the notes after them.", "values": {"plasma_frequency_eV": null, "rms_fermi_velocity_1e5_m_per_s": null, "resistivity_times_mean_free_path_1e-16_ohm_m2": null}, "structure": {"cell": {"a": 16.963, "b": 9.015, "c": 7.569, "beta": 102.66}, "sites": [["Rb", "4e", 0, 0.2205, 0.25], ["La", "8f", 0.2348, 0.4992, 0.1175], ["Cl", "8f", 0.1076, 0.4885, 0.8051], ["Cl", "8f", 0.1675, 0.1838, 0.5807], ["Cl", "8f", 0.1689, 0.1849, 0.0887]], "relaxed_in": "r²SCAN+rVV10", "starting_structure": "a calculated one from the Alexandria database"}, "ground_state": {"method": "r²SCAN+rVV10", "program": "dft", "energy_above_hull_meV_per_atom": 56, "magnetic_order": "antiferromagnetic"}, "notes_on_the_results": {"notes": ["BoltzTraP2 interpolated the bands from 13452 irreducible k-points. The sums over the Fermi surface are at 300 K, without spin–orbit coupling. The plasma frequency is Drude's, unscreened. All electrons are taken to have one mean free path λ, which isn't calculated. Correlations that make electrons heavier are left out. The figures below failed a check, so they are only a guide, and aren't given as values.", "The plasma frequency is 2.02 eV along c, 0.04 along b and 0.02 normal to the bc plane, with a root mean square of 1.17. The root-mean-square velocity is 3.92 × 10⁵ m/s. On their own k-mesh, these sums have 0.11 states per eV and atom at the Fermi level.", "The resistivity times λ is 52.9 × 10⁻¹⁶ Ω m² along c, 28000 along b and 51000 normal to the bc plane, with a harmonic mean of 158. A product of over 999 isn't given as a value, since it is only rough, and the k-mesh's noise can make it far too low.", "These figures aren't settled: between the two densest k-meshes that were used, the lowest, the middle and the highest plasma frequency differ by 0.13, 0.18 and 0.17 eV, and their root mean square by 8%."]}, "run_times": {"this_property": ["r²SCAN+rVV10 single point with band energies, 20 runs (18 atoms, 192 k-points, spin-polarised): from 2.1 min (bands at 44 k-points) to 25 min (bands at 2,242 k-points) on 16 vCPUs (Intel Xeon), summing to 4.1 h.", "BoltzTraP2, band interpolation and Boltzmann transport, 5 runs (18 atoms, 6 bands): from 2 s (44 irreducible k-points) to 15 s (2,028 irreducible k-points) on 4 vCPUs, summing to 25 s.", "BoltzTraP2, band interpolation and Boltzmann transport, 2 runs (18 atoms, 6 bands): 91 s (6,236 irreducible k-points) and 9.6 min (13,452 irreducible k-points) on 32 vCPUs.", "Together these used 72 vCPU-hours."]}}